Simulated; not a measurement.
{"material": "amorphous Al₇₀Mg₃₀ oxynitride with 45% N", "family": "silicate glasses and oxynitrides", "design": {"base": "Al", "second": "Mg", "second_percent": 30, "third": null, "third_percent": 0, "fourth": null, "fourth_percent": 0, "nitrogen": 45}, "nominal_atomic_percent": {"Al": 33.3, "Mg": 14.27, "N": 23.59, "O": 28.83}, "method": "One cell of this glass, which learned potentials quenched from the melt and DFT then relaxed. One cell's values scatter about the glass's. Springs kept the hot anions from pairing. So fast a quench leaves more disorder than a real glass has, and the composition may really crystallise or unmix. VASP then calculated the cells in r²SCAN+rVV10 at one k-point, without spin. A cell counts as relaxed if no force is over 0.15 eV/Å. A learned potential proposes how the ions follow a strain or a field, and directions in which it slides are pinned. That can leave one cell's modulus a fifth too high. The moduli are Voigt's averages, an upper bound. Neighbours are counted within 1.32 times the cation's usual distance to its three nearest anions, and their means are over the cations. The mean bond length averages each kind of bond's median. The formation energy is from the elements' crystals and molecules, whose runs had their own cutoff and k-meshes, with no correction. The electrons' responses are plain r²SCAN's. The spectrum is of independent electrons on a finer mesh, with the empty bands raised by HSE06's shift. Tauc's line is fitted where α is 30,000 to 200,000 per cm, and no gap is given where it ends well below the cells' lowest transitions. The index is at 633 nm, from ε∞ in a finite field, with that spectrum's dispersion.", "check_against_measurements": {"summary": "Against measurements on dense films and bulk glasses of oxides and oxynitrides, this method's mean error, and its root-mean-square error in a change, were: density 1% low and 5% (45 cases); Young's modulus 18% low and 21% (29 cases); index 1% high and 3% (34 cases); dielectric constant κ 3% low and 37% (76 cases); Tauc gap 13% low and 23% (31 cases, and 1 with no value). Over amorphous materials of all sorts, they were 1% high and 2% for 50 bond lengths, and 1% high and 13% for 53 coordination numbers. No formation energy or thermal conductivity was compared.", "properties": {"density": {"bar": "met", "least_change_taken_as_resolved": "12%"}, "Young's modulus": {"bar": "missed, with an error in a change of 21% (23% among films), against a bar of 11% and 64% for predicting no change", "least_change_taken_as_resolved": "26%"}, "refractive index": {"bar": "missed, with an error in a change of 4.1% among films, against a bar of 3.5% and 19% for predicting no change", "least_change_taken_as_resolved": "7%"}, "dielectric constant κ": {"bar": "missed, with an error in a change of 37% (45% among films), against a bar of 15% and 90% for predicting no change", "least_change_taken_as_resolved": "57%"}, "Tauc gap": {"bar": "missed, with an error in a change of 23%, against a bar of 9% and 39% for predicting no change", "least_change_taken_as_resolved": "26%"}, "mean bond length": {"bar": "missed, with an error in a change of 2.7% among films, against a bar of 2% and 22% for predicting no change", "least_change_taken_as_resolved": "4%"}, "mean coordination number": {"bar": "missed, with an error in a change of 13% (15% among films), against a bar of 10% and 69% for predicting no change", "least_change_taken_as_resolved": "17%"}}}, "atoms_in_the_cell": {"Al": 33, "Mg": 14, "N": 23, "O": 29}, "density_g_per_cm3": 2.99, "youngs_modulus_gpa": 183.745, "mean_coordination": 4.106, "mean_bond_length_angstrom": 1.901, "formation_energy_ev_per_atom": -2.271, "static_dielectric_constant": 9.335, "refractive_index": 1.861, "tauc_gap_ev": 3.829, "bulk_modulus_gpa": 129.448, "shear_modulus_gpa": 72.717, "electronic_dielectric_constant": 3.366, "hse06_gap_between_levels_at_gamma_ev": 3.622, "failures": [], "structure_from_the_learned_potential": {"cubic_cell_side_angstrom": 10.396, "positions_angstrom": {"Al": [[6.946, 2.651, 9.177], [5.037, 7.088, 7.507], [1.571, 5.053, 3.509], [6.157, 3.09, 3.512], [8.35, 3.793, 1.463], [2.18, 7.951, 4.192], [3.934, 8.903, 9.475], [3.762, 8.44, 2.05], [3.502, 2.975, 5.209], [8.644, 1.21, 3.84], [7.189, 6.31, 2.716], [5.507, 9.466, 6.679], [8.171, 7.955, 7.128], [1.226, 0.593, 4.788], [4.411, 5.52, 3.136], [0.543, 5.922, 8.977], [6.417, 9.348, 3.601], [2.589, 6.013, 0.68], [6.523, 8.755, 0.916], [2.66, 9.753, 7.032], [10.275, 6.343, 5.887], [5.032, 6.481, 0.305], [3.3, 2.889, 2.646], [8.562, 4.787, 7.623], [7.089, 10.139, 9.095], [6.321, 1.276, 5.893], [10.12, 6.609, 1.587], [0.618, 9.67, 2.155], [1.505, 0.379, 9.638], [0.623, 8.465, 6.858], [1.689, 2.035, 7.32], [0.341, 3.378, 5.565], [10.042, 2.803, 9.441]], "Mg": [[5.359, 3.626, 0.816], [6.039, 4.636, 5.737], [9.028, 8.649, 3.959], [8.637, 0.66, 0.98], [9.827, 8.879, 9.736], [9.127, 0.84, 7.104], [2.712, 3.318, 9.999], [8.884, 4.385, 3.956], [5.128, 4.51, 8.318], [4.431, 1.29, 8.401], [5.06, 0.86, 0.776], [4.375, 0.588, 3.616], [0.517, 2.193, 2.158], [2.487, 5.681, 6.398]], "N": [[4.04, 8.662, 7.597], [1.319, 2.159, 9.059], [5.26, 9.531, 2.109], [0.015, 0.574, 3.404], [4.789, 2.914, 9.418], [7.959, 2.767, 3.05], [8.779, 5.49, 2.212], [0.301, 10.384, 0.544], [1.344, 6.384, 4.698], [9.471, 8.067, 5.847], [0.4, 1.636, 6.104], [3.518, 7.66, 0.393], [5.364, 2.745, 5.265], [6.159, 0.548, 7.621], [1.178, 9.642, 8.184], [4.176, 5.189, 1.285], [0.971, 6.672, 7.379], [4.968, 2.24, 2.331], [6.155, 5.043, 3.636], [9.419, 4.649, 5.927], [5.553, 10.141, 4.993], [3.23, 4.286, 3.854], [1.824, 9.284, 5.456]], "O": [[9.861, 4.462, 8.837], [7.175, 3.848, 0.167], [6.428, 7.018, 1.225], [8.039, 9.297, 0.266], [2.281, 9.159, 2.739], [10.371, 7.01, 10.274], [7.876, 10.222, 3.04], [10.177, 8.133, 2.488], [8.482, 9.449, 8.118], [3.76, 7.225, 3.413], [9.6, 2.715, 0.785], [6.873, 1.135, 10.281], [2.173, 2.74, 1.396], [8.376, 6.469, 7.947], [5.709, 9.094, 9.755], [0.447, 3.666, 3.779], [7.25, 7.794, 3.652], [3.155, 1.097, 6.949], [3.402, 0.175, 9.872], [5.326, 6.292, 9.023], [4.511, 5.604, 6.66], [8.045, 1.242, 5.501], [6.942, 3.987, 7.66], [2.162, 3.596, 6.345], [6.423, 7.93, 6.768], [8.645, 2.071, 8.615], [2.755, 1.634, 4.148], [2.047, 5.174, 9.644], [1.333, 5.813, 1.914]]}}, "structure_relaxed_by_dft": {"cubic_cell_side_angstrom": 10.385, "positions_angstrom": {"Al": [[6.933, 2.645, 9.17], [5.034, 7.079, 7.49], [1.571, 5.042, 3.503], [6.156, 3.086, 3.506], [8.345, 3.793, 1.462], [2.162, 7.94, 4.185], [3.929, 8.885, 9.459], [3.756, 8.435, 2.051], [3.506, 2.981, 5.205], [8.638, 1.208, 3.84], [7.183, 6.301, 2.703], [5.498, 9.459, 6.671], [8.158, 7.949, 7.12], [1.23, 0.596, 4.78], [4.402, 5.517, 3.128], [0.55, 5.91, 8.965], [6.407, 9.332, 3.605], [2.587, 6.007, 0.676], [6.523, 8.746, 0.917], [2.651, 9.741, 7.022], [10.263, 6.336, 5.88], [5.026, 6.471, 0.299], [3.293, 2.869, 2.651], [8.548, 4.784, 7.623], [7.084, 10.126, 9.086], [6.316, 1.279, 5.894], [10.112, 6.603, 1.586], [0.615, 9.667, 2.153], [1.504, 0.378, 9.632], [0.62, 8.459, 6.85], [1.689, 2.039, 7.31], [0.34, 3.38, 5.558], [10.032, 2.8, 9.438]], "Mg": [[5.348, 3.624, 0.818], [6.042, 4.645, 5.717], [9.015, 8.646, 3.953], [8.629, 0.658, 0.974], [9.827, 8.868, 9.722], [9.126, 0.837, 7.102], [2.709, 3.307, 9.992], [8.879, 4.387, 3.951], [5.118, 4.497, 8.295], [4.422, 1.283, 8.391], [5.057, 0.859, 0.773], [4.379, 0.585, 3.601], [0.513, 2.195, 2.161], [2.481, 5.681, 6.394]], "N": [[4.031, 8.652, 7.584], [1.316, 2.153, 9.049], [5.256, 9.524, 2.11], [0.011, 0.575, 3.402], [4.783, 2.905, 9.411], [7.959, 2.767, 3.05], [8.773, 5.486, 2.204], [0.292, 10.377, 0.542], [1.342, 6.368, 4.697], [9.457, 8.062, 5.841], [0.401, 1.639, 6.094], [3.511, 7.652, 0.393], [5.365, 2.749, 5.263], [6.15, 0.547, 7.617], [1.17, 9.628, 8.178], [4.169, 5.185, 1.282], [0.971, 6.674, 7.375], [4.966, 2.231, 2.326], [6.147, 5.036, 3.617], [9.404, 4.647, 5.925], [5.551, 10.14, 4.992], [3.231, 4.277, 3.845], [1.818, 9.272, 5.451]], "O": [[9.852, 4.459, 8.83], [7.164, 3.835, 0.175], [6.414, 7.009, 1.22], [8.036, 9.282, 0.258], [2.278, 9.161, 2.733], [10.362, 7.001, 10.261], [7.861, 10.212, 3.043], [10.171, 8.125, 2.49], [8.472, 9.442, 8.109], [3.751, 7.218, 3.411], [9.593, 2.718, 0.788], [6.867, 1.129, 10.273], [2.172, 2.721, 1.396], [8.336, 6.461, 7.939], [5.7, 9.087, 9.746], [0.444, 3.661, 3.772], [7.243, 7.78, 3.645], [3.148, 1.093, 6.945], [3.394, 0.168, 9.858], [5.303, 6.278, 9.005], [4.509, 5.599, 6.636], [8.039, 1.233, 5.5], [6.936, 3.969, 7.661], [2.158, 3.599, 6.337], [6.413, 7.927, 6.751], [8.638, 2.058, 8.616], [2.757, 1.632, 4.141], [2.051, 5.162, 9.632], [1.332, 5.802, 1.909]]}}, "run_times": ["melt and quench on the learned potential PET-MAD-S 1.6 (with VASP's single points, to correct its pressure), 6 runs (99 to 105 atoms): 6,025 to 10,887 s each on 4 vCPUs (AMD EPYC).", "r²SCAN+rVV10 relaxation in VASP, 6 runs (99 to 105 atoms): 166 to 466 s each on 16 vCPUs (AMD EPYC, Intel Xeon).", "r²SCAN response to a field in VASP, 4 runs (99 to 103 atoms): 452 to 981 s each on 16 vCPUs (AMD EPYC).", "r²SCAN+rVV10 force constants in VASP, 4 runs (99 to 103 atoms): 389 to 682 s each on 16 vCPUs (AMD EPYC, Intel Xeon).", "r²SCAN+rVV10 elastic constants in VASP, 6 runs (99 to 105 atoms): 558 to 1,000 s each on 16 vCPUs (AMD EPYC).", "HSE06 levels in VASP, 4 runs (99 to 103 atoms): 82 to 140 s each on 16 vCPUs (AMD EPYC, Intel Xeon).", "r²SCAN optical spectrum in VASP, 4 runs (99 to 103 atoms): 275 to 404 s each on 16 vCPUs (AMD EPYC, Intel Xeon)."]}